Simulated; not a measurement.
{"formula": "Ni3AgZn4", "space_group": "R-3m", "property": "electric field gradients and quadrupole couplings", "method": {"name": "r²SCAN", "program": "our DFT code", "known_error": "In our tests on 74 crystals, 83 quadrupole couplings of various elements lay typically 10% from the measured ones, and within 25% four times in five, though small ones can be far off."}, "notes": ["The gradients are for atoms at rest. Vzz is the tensor's principal value of largest size. A coupling is the size of eQVzz/h, for the isotope's tabulated quadrupole moment Q (Stone, IAEA, INDC(NDS)-0833, 2021). A site's number counts its element's sites in the structure's order."], "caution": "Some of these results are doubtful; see the notes after them.", "structure": {"cell": {"a": 4.124, "c": 20.446}, "sites": [["Ni", "3a", 0, 0, 0], ["Ni", "6c", 0, 0, 0.2507], ["Ag", "3b", 0, 0, 0.5], ["Zn", "6c", 0, 0, 0.1183], ["Zn", "6c", 0, 0, 0.3705]], "relaxed_in": "r²SCAN", "starting_structure": "a calculated one from the Alexandria database"}, "values": {"sites": {"Ni1": {"Vzz_1e21_V_per_m2": -0.36, "asymmetry": 0.0, "isotope": "61Ni", "quadrupole_coupling_size_MHz": 1.41, "highest_NQR_line_MHz": 0.706}, "Ni2": {"Vzz_1e21_V_per_m2": 0.04}, "Ag": {"Vzz_1e21_V_per_m2": 0.68, "asymmetry": 0.0}, "Zn1": {"Vzz_1e21_V_per_m2": -0.49, "asymmetry": 0.0, "Vzz_axis": "along c (towards a neighbouring Ni)", "isotope": "67Zn", "quadrupole_coupling_size_MHz": 1.43, "highest_NQR_line_MHz": 0.429}, "Zn2": {"Vzz_1e21_V_per_m2": 1.01, "asymmetry": 0.0, "Vzz_axis": "along c (along its bonds to Ag and Ni)", "isotope": "67Zn", "quadrupole_coupling_size_MHz": 2.97, "highest_NQR_line_MHz": 0.892}}}, "ground_state": {"method": "r²SCAN", "program": "our DFT code", "energy_above_hull_meV_per_atom": 74, "magnetic_order": "none"}, "notes_on_the_results": {"notes": ["The gradient at Ni1 and Ni2 is less sure than the known error says. In our repeats of gradients over 0.3 × 10²¹ V/m² that passed our other checks, our DFT code's and VASP's sizes differed by over a quarter at 17 of 48 sites of Ni and 12 of 44 of Ir, against 4% of all others.", "At Ni1, Ni2 and Ag, a coarser mesh of k-points may change the gradient by up to a quarter, or by 0.04 × 10²¹ V/m² where it is small.", "At Ni2 the asymmetry comes out as 0.00, and 61Ni's coupling and highest NQR line as 0.149 and 0.074 MHz. Only Vzz is given as a value, and it shows only that the gradient is near zero, since in a metal so small a one may be mostly the k-mesh's noise."]}, "run_times": {"this_property": ["Our DFT code, r²SCAN single point with electric field gradients (8 atoms, 4,000 k-points): 20 s on 16 vCPUs (AMD EPYC).", "Our DFT code, r²SCAN single point with electric field gradients (8 atoms, 2,048 k-points): 37 s on 4 vCPUs (AMD EPYC).", "Together these used 7.8 vCPU-minutes."]}}